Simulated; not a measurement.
{"material": "AuSn₂", "family": "alloyed compounds of solder joints and wire bonds", "design": {"compound": "AuSn2", "pad_additive": "none", "pad_percent": 20, "solder_additive": "none", "solder_percent": 40}, "formula": "AuSn2", "started_from": "a measured structure of the plain compound (Zeitschrift für Naturforschung B 61, 108, 2006; Crystallography Open Database 7209398)", "space_group_of_that_start": "Pbca", "method": "r²SCAN, at 0 K, with the cell and atoms relaxed and without spin–orbit coupling", "check_against_measurements": {"summary": "For plain compounds the change of volume passed its check against diffraction, where differences between two missed by 1.6 percentage points (root mean square, 106 crystals), or 2.1 for those of Fe and Co (19). So did an additive's effect on it in alloys without Fe or Co, missing by 0.8 in 10 series. The heat was compared with calorimetry on 52 crystals, and on 11 additions, whose effects it missed by 3.7 kJ for each mole of atoms, against a bar of 2.5, and the energy above rivals is unchecked.", "properties": {"change of volume": {"bar": "missed, with an error in an additive's effect of 1.01 percentage points in alloys with Fe or Co, the only ones that missed, against a bar of 1 and 1.7 for predicting no change", "least_change_taken_as_resolved": "2.2 percentage points"}, "heat of reaction": {"bar": "missed, with an error in a change of 11 kJ for each mole of atoms, against a bar of 8 and 27 for predicting no change", "least_change_taken_as_resolved": "11.1 kJ/mol of atoms"}}}, "warnings": "The compound is in the lowest of the ordered structures that were tried, which isn't always the one that is known, and it may form only when hot or under pressure. Most measured compounds of Cu, Ni, Fe and Co give out more heat than is calculated, so a positive heat needn't mean that one doesn't form. The rivals are the elements and a list of binary compounds, calculated in the same way, with no solid solutions or ternary compounds. Phonons aren't tested.", "volume_change_on_forming_from_the_solid_elements_percent": 1.76, "heat_of_formation_kJ_per_mole_of_atoms": -16.53, "energy_above_its_rivals_kJ_per_mole_of_atoms": -4.13, "rivals_lowest_mixture_by_shares_of_the_atoms": {"Sn": 0.333, "AuSn": 0.667}, "largest_move_of_an_atom_on_relaxing_angstrom": 0.08, "largest_strain_of_the_cells_shape_percent": 1.0, "passes_the_test_of_stability": true, "test_of_stability": "On relaxing, no atom moves by over 0.6 Å and the cell's shape strains by at most 12%. The crystal also lies at most 5 kJ for each mole of atoms above its rivals, or, if the compound without additives already lies above its own rivals, at most 5 kJ more than that.", "volume_cubic_angstrom_per_atom": 24.648, "density_g_per_cm3": 9.755, "structure_before_relaxing": {"cell_angstrom": [[6.898, 0.0, 0.0], [0.0, 7.011, 0.0], [0.0, 0.0, 11.773]], "symbols": ["Au", "Au", "Au", "Au", "Au", "Au", "Au", "Au", "Sn", "Sn", "Sn", "Sn", "Sn", "Sn", "Sn", "Sn", "Sn", "Sn", "Sn", "Sn", "Sn", "Sn", "Sn", "Sn"], "fractional_positions": [[0.0118, 0.1081, 0.1165], [0.9882, 0.8919, 0.8835], [0.4882, 0.8919, 0.6165], [0.5118, 0.1081, 0.3835], [0.5118, 0.3919, 0.8835], [0.4882, 0.6081, 0.1165], [0.9882, 0.6081, 0.3835], [0.0118, 0.3919, 0.6165], [0.1291, 0.0278, 0.6723], [0.8709, 0.9722, 0.3277], [0.3709, 0.9722, 0.1723], [0.6291, 0.0278, 0.8277], [0.6291, 0.4722, 0.3277], [0.3709, 0.5278, 0.6723], [0.8709, 0.5278, 0.8277], [0.1291, 0.4722, 0.1723], [0.1474, 0.2488, 0.4106], [0.8526, 0.7512, 0.5894], [0.3526, 0.7512, 0.9106], [0.6474, 0.2488, 0.0894], [0.6474, 0.2512, 0.5894], [0.3526, 0.7488, 0.4106], [0.8526, 0.7488, 0.0894], [0.1474, 0.2512, 0.9106]]}, "structure_after_relaxing": {"cell_angstrom": [[6.9501, -0.0, 0.0], [-0.0, 7.069, 0.0], [0.0, 0.0, 12.0406]], "symbols": ["Au", "Au", "Au", "Au", "Au", "Au", "Au", "Au", "Sn", "Sn", "Sn", "Sn", "Sn", "Sn", "Sn", "Sn", "Sn", "Sn", "Sn", "Sn", "Sn", "Sn", "Sn", "Sn"], "fractional_positions": [[0.01049, 0.11844, 0.11856], [0.98951, 0.88156, 0.88144], [0.48951, 0.88156, 0.61856], [0.51049, 0.11844, 0.38144], [0.51049, 0.38156, 0.88144], [0.48951, 0.61844, 0.11856], [0.98951, 0.61844, 0.38144], [0.01049, 0.38156, 0.61856], [0.12836, 0.01754, 0.67333], [0.87164, 0.98246, 0.32667], [0.37164, 0.98246, 0.17333], [0.62836, 0.01754, 0.82667], [0.62836, 0.48246, 0.32667], [0.37164, 0.51754, 0.67333], [0.87164, 0.51754, 0.82667], [0.12836, 0.48246, 0.17333], [0.14512, 0.25948, 0.41163], [0.85488, 0.74052, 0.58837], [0.35488, 0.74052, 0.91163], [0.64512, 0.25948, 0.08837], [0.64512, 0.24052, 0.58837], [0.35488, 0.75948, 0.41163], [0.85488, 0.75948, 0.08837], [0.14512, 0.24052, 0.91163]]}, "unused_percentage": "Where the design's additive is \"none\", nothing is added, and the percentage beside it has no effect.", "run_times": ["r²SCAN relaxation of the cell, 2 runs (24 atoms): 127 to 147 s each on 16 vCPUs (AMD EPYC).", "r²SCAN bands in the DFT code (24 atoms): 111 s on 16 vCPUs (Intel Xeon)."]}